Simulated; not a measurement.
{"formula": "RbTlUBr6", "space_group": "P-31c", "property": "magnetic ground state among collinear orders", "method": {"name": "r²SCAN+U (U = 1 eV on uranium)", "program": "dft", "known_error": "On oxides and halides of Ce and uranium we have tested it on only two measured magnets, which are too few to give its error."}, "notes": ["The moments are spins alone, and a site's is that within a sphere whose radius is about 0.4 of its atom's shortest bond.", "The values with spin–orbit coupling rest on a further run, with no atom moved and the spins started along c. All the others leave it out. A small change in an actinide's spin doesn't show that the coupling matters little.", "The moments on uranium are the spins alone, without the orbital moment, which opposes the spin and is usually as large or larger. The real moments on uranium, and their order, may be quite different, or they may vanish.", "This is the lowest state found from seven collinear starts.", "In our tests on UO₂, CeO₂ and CeF₃, the gap in r²SCAN+U was about 1 to 3 eV too narrow (against the measured gaps in Chen and Kaltsoyannis, J. Phys. Chem. C 126, 11426, 2022; Lukens et al., Chemical Science, 2023; and Itoh et al., Journal of Luminescence, 2009).", "With spin–orbit coupling a gap in r²SCAN+U is usually too narrow, so it needn't be nearer the real one than the gap without."], "caution": "Some of these results are doubtful; see the notes after them.", "structure": {"cell": {"a": 8.11, "c": 13.522}, "sites": [["Rb", "2b", 0, 0, 0], ["Tl", "2c", "1/3", "2/3", 0.25], ["U", "2d", "2/3", "1/3", 0.25], ["Br", "12i", 0.0484, 0.3905, 0.6299]], "relaxed_in": "r²SCAN+U (U = 1 eV on uranium)", "starting_structure": "a calculated one from the Alexandria database"}, "values": {"magnetic_order": "ferromagnetic", "kind_of_order_is_decided_in_this_method": false, "net_moment_μB_per_formula_unit": 2.0, "magnetisation_T": 0.061, "site_moments_μB": {"U": 1.97}, "with_spin_orbit": {"sizes_of_spin_moments_μB": {"U": 1.85}, "net_spin_moment_μB_per_formula_unit": 1.9}, "without_it_on_the_same_k_points": {"sizes_of_spin_moments_μB": {"U": 1.97}, "net_spin_moment_μB_per_formula_unit": 2.0}}, "ground_state": {"method": "r²SCAN+U", "program": "dft", "energy_above_hull_meV_per_atom": 29}, "notes_on_the_results": {"notes": ["The magnetic order is undecided, since the lowest states are too close to rank with confidence. One of them has opposed spins and no net moment, and the values are for another. The spins lie 8.1 Å or more apart and hardly couple, so they would be paramagnetic at all but the lowest temperatures.", "The electrons with a U may settle in several states, and this is the lowest that a search found in this cell."]}}